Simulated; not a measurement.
{"formula": "Ba2AgSb", "space_group": "Fm-3m", "property": "point defect", "of": {"defect": "Te on Sb's site"}, "method": {"name": "DD-RSH-CAM supercell at one k-point, with the atoms held where r²SCAN+rVV10 left them after a search in PBEsol, and corrected for its size", "program": "VASP 6.6.1, with our DFT code for the band gap and the permittivities, and pydefect 0.10.1 for the correction", "known_error": "Seventeen donors' levels were 0.19 eV from measured ones on average, but the six deeper than 0.1 eV were 0.4 off and the worst 1.7."}, "notes": ["Charges from +1 to −1 were calculated, in a supercell of 48 atoms whose images lie 11.7 Å apart. There, at one mean-value k-point, away from Γ, VASP relaxed ten defect structures with PBEsol, and then, with r²SCAN+rVV10, the best at each charge that the defect held. A relaxation stops, often at its first step in the second functional, once it is predicted to gain under 4 meV more in the first or 8 meV in the second, and that gain is counted. One that runs out of steps may have up to 50 meV left. The size correction (after Kumagai and Oba) uses a static permittivity of 34.", "Only the nearest neighbours are listed, so longer bonds may be left out.", "A shallow level's depth isn't the hybrid's own, since the model takes its mass and permittivity from the study in r²SCAN."], "caution": "Some of these results are doubtful; see the notes after them.", "structure": {"cell": {"a": 8.259}, "sites": [["Ba", "8c", 0.25, 0.25, 0.25], ["Ag", "4a", 0, 0, 0], ["Sb", "4b", 0.5, 0.5, 0.5]], "relaxed_in": "r²SCAN+rVV10", "starting_structure": "a calculated one from the Alexandria database"}, "values": {"host_band_gap_eV": 0.34, "stable_charges": [1, 0], "transition_levels": [{"charges": "+1/0", "above_valence_band_eV": 0.34, "below_conduction_band_eV": 0.0, "kind": "shallow donor"}]}, "ground_state": {"method": "r²SCAN+rVV10", "program": "our DFT code", "energy_above_hull_meV_per_atom": 48, "magnetic_order": "none"}, "notes_on_the_results": {"notes": ["VASP then ran DD-RSH-CAM on two of the defect's structures and on the perfect cell, with the atoms held. Those are the states that were stable in r²SCAN or might become so, and the hybrid hasn't tested any other charge. The valence-band top is the perfect cell's highest level, moved by r²SCAN's step from its k-point to the true top, and the gap of 0.3 eV is DD-RSH-CAM's by our DFT code. These values leave out spin–orbit coupling, which hardly changes the ground state's gap. DD-RSH-CAM's share of exact exchange falls from 100% at short range to 5% at long range, which is the inverse of the crystal's electronic permittivity, and is half way between at 0.4 Å.", "As the Fermi level rises through the gap, the defect's charge goes from +1 to 0. (+1/0) is shallow: no deeper state of its electron was found, and a hydrogen-like model with a calculated band mass of 0.18 free-electron masses binds it by under 0.01 eV. No negative state was found to be stable in the gap.", "Counting from the valence-band top, the study from r²SCAN+rVV10's energies, in HSE06's gap of 0.5 eV, has (+1/0) shallow, under 0.01 eV from the conduction-band bottom by a hydrogen-like model.", "At a charge of +1, it has 8 Ba at 3.58 to 3.63 Å and 6 Ag at 4.15 Å, where Sb had 8 Ba at 3.58 Å and 6 Ag at 4.13 Å.", "At a charge of −1 the extra electrons spread widely from each of the search's usual starting structures that settled in PBEsol, whose conduction band lies too low. So four distorted starting structures were relaxed again at a k-point where that band lies 0.21 eV higher. None gave a settled structure with those electrons localised in the gap. A DX centre isn't ruled out.", "The remaining notes are on the crystal's structure and ground state.", "In r²SCAN+rVV10, a gap as narrow as this crystal's is often half the real one, or less."]}, "run_times": {"this_property": ["Our DFT code, r²SCAN DFPT permittivity and Born charges with their ground state (4 atoms, 6×6×6 k-mesh, 9×9×9 k-mesh for the density and further k-points of its own for the field's response): 97 s on 4 vCPUs (Intel Xeon).", "Our DFT code, RPA@r²SCAN dielectric matrix at one q-point with its ground state (4 atoms, 4 k-points, 1,264 empty bands, 150 eV screening cutoff): 7 s on 16 vCPUs (AMD EPYC).", "Our DFT code, DD-RSH-CAM single point (4 atoms, 5×5×5 k-mesh): 22 s on 16 vCPUs (Intel Xeon).", "Our DFT code, DD-RSH-CAM's screened stand-in single point with band energies (4 atoms, 5×5×5 k-mesh, bands at 5 k-points): 40 s on 16 vCPUs (AMD EPYC).", "Our DFT code, r²SCAN single point, 2 runs (4 atoms): 5 s (4×4×4 k-mesh) and 6 s (7×7×7 k-mesh) on 4 vCPUs (AMD EPYC).", "Our DFT code, r²SCAN single point with band energies, 4 runs (4 atoms, 6×6×6 k-mesh): from 5 s (bands at 7 k-points) to 8 s (bands at 49 k-points) on 4 vCPUs (AMD EPYC), summing to 26 s.", "Our DFT code, HSE06 single point with band energies (4 atoms, 5×5×5 k-mesh, bands at 5 k-points): 57 s on 16 vCPUs (AMD EPYC).", "Our DFT code, r²SCAN single point with band energies (4 atoms, 5×5×5 k-mesh, bands at 4 k-points): 5 s on 4 vCPUs (Intel Xeon).", "Our DFT code, r²SCAN DFPT Γ-point phonons, permittivity and Born charges with their ground state (4 atoms, 6×6×6 k-mesh, 9×9×9 k-mesh for the density and further k-points of its own for the field's response): 98 s on 4 vCPUs (Intel Xeon).", "pydefect, finite-size charge corrections, 10 runs: 2 to 3 s each on 4 vCPUs, summing to 21 s.", "Its runs, timed or not, include those on the perfect crystal, and the semilocal search for the defect's structures."]}}